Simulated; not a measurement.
{"formula": "Li2MnGeBr6", "space_group": "R3", "property": "magnetic ground state among collinear orders", "method": {"name": "r²SCAN+U+rVV10 (U = 1.7 eV on Mn)", "program": "dft", "known_error": "On oxides and halides with a U in our tests, it told rightly whether a magnet has a net moment or is an antiferromagnet in 158 of 184, missed measured ordered moments by 0.3 μB on average, and gave an order to 10 of 11 that really have none. Its competing phases and elements may have used any of our builds. Put on one zero, their energies agreed within 0.13 meV per atom in nine of ten, but about one magnetic run in fifty ended in another state."}, "notes": ["The moments are spins alone, and a site's is that within a sphere whose radius is about 0.4 of its atom's shortest bond.", "In our tests on five chlorides and bromides, the gap in r²SCAN with a U was up to 1.5 eV too narrow."], "caution": "Some of these results are doubtful; see the notes after them.", "values": {"magnetic_order": "antiferromagnetic", "kind_of_order_is_decided_in_this_method": true, "net_moment_μB_per_formula_unit": 0.0, "site_moments_μB": {"Mn": [4.54, -4.54]}, "list_of_orders": [{"order": "the ground state's order (spins opposed in 2/3 of the Mn–Mn pairs at 6.78 Å and 1/3 at 7.38 Å)", "energy_meV_per_magnetic_atom": -1.9}, {"order": "spins opposed in none of the Mn–Mn pairs at 6.78 Å and all at 7.38 Å", "energy_meV_per_magnetic_atom": -1.6}, {"order": "spins opposed in 2/3 of the Mn–Mn pairs at 6.78 Å and 2/3 at 7.38 Å", "energy_meV_per_magnetic_atom": -0.6}, {"order": "parallel spins", "energy_meV_per_magnetic_atom": 0}]}, "structure": {"cell": {"a": 6.778, "c": 18.763}, "sites": [["Li", "3a", 0, 0, 0], ["Li", "3a", 0, 0, 0.4969], ["Mn", "3a", 0, 0, 0.686], ["Ge", "3a", 0, 0, 0.1872], ["Br", "9b", 0.0105, 0.693, 0.5939], ["Br", "9b", 0.0087, 0.3427, 0.7574]], "relaxed_in": "r²SCAN+U+rVV10 (U = 1.7 eV on Mn)", "starting_structure": "a calculated one from the Alexandria database"}, "ground_state": {"method": "r²SCAN+U+rVV10", "program": "dft", "energy_above_hull_meV_per_atom": 32}, "notes_on_the_results": {"notes": ["By their coarse meshes of k-points, the list's energies can be several meV off.", "Spins are opposed in 2/3 of the Mn–Mn pairs at 6.78 Å and in 1/3 at 7.38 Å. The spins form alternating (101) layers, 5.6 Å apart. With its spins parallel, the net moment is 5.00 μB per formula unit, which counts the spin outside the spheres too.", "This is the lowest state found from four collinear starts. The list's distances and energies, per Mn, are from rougher runs with fewer k-points, on the structure relaxed from parallel spins. With the full k-points, and relaxed only where that promised a gain, this state lies 1.9 meV per Mn below parallel spins. Relaxing this order promised next to no gain, so its structure is the one to which the parallel start relaxed."]}}